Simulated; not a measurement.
{"formula": "LiCe2Br6", "space_group": "C2/m", "property": "relaxed structure and formation energy", "method": {"name": "r²SCAN+rVV10", "program": "dft", "known_error": "On layered crystals in our tests, it missed measured formation enthalpies by 0.08 eV per atom and volumes by 1.9% on average. Its competing phases and elements may have used any of our builds. Put on one zero, their energies agreed within 0.13 meV per atom in nine of ten, but about one magnetic run in fifty ended in another state."}, "notes": ["The hull is built from a list of measured and predicted phases of these elements, in the same method. Most of those were relaxed by a learned potential and then loosely by DFT, which in a few left the potential's cell as it was.", "A label such as Br1 counts that element's sites, in the structure's order.", "The formation energy is relative to bcc Li, fcc Ce and solid Br₂.", "Our list of phases has no other structure of this formula, so none was compared.", "r²SCAN leaves the 4f electron of trivalent Ce at the Fermi level, which can make an insulator a metal. A partly filled 4f shell has several states in r²SCAN, and a calculation can end in one that is up to 0.1 eV per atom above the lowest.", "Beside the open 4f shell of trivalent Ce, Eu or Yb, the gap in r²SCAN+rVV10 usually opens at the 4f levels, and was 4 to 8 times too narrow in our tests on five oxides.", "r²SCAN+rVV10 can choose the wrong magnetic order, or give one to a crystal that really has none.", "The moment on Ce is the spin alone, without the orbital moment, which opposes the spin and is usually larger."], "caution": "Some of these results are doubtful; see the notes after them.", "values": {"formation_energy_eV_per_atom": -1.967, "energy_above_hull_meV_per_atom": 65, "cohesive_energy_eV_per_atom": 4.1, "band_gap_eV": 0.15, "density_g_per_cm3": 4.59, "volume_Å3_per_atom": 30.81, "magnetic_order": "ferromagnetic", "kind_of_order_is_decided_in_this_method": false, "net_moment_μB_per_formula_unit": 3.0, "dimensions_of_bonding": 2, "is_polar": false, "nearest_neighbours_Å": {"Li–Br": 2.5, "Ce–Br": 3.02}, "neighbours": {"Li": "4 Br (2 at 2.50 and 2 at 2.77 Å) [LiBr₄ square, uneven bonds, angles 84 to 96°]", "Ce": "7 Br at 3.02 to 3.08 Å", "Br1": "1 Li at 2.77 Å and 2 Ce at 3.06 Å", "Br2": "1 Li at 2.50 Å and 2 Ce at 3.05 Å", "Br3": "3 Ce (2 at 3.02 and 1 at 3.08 Å)"}, "shortest_distances_of_other_pairs_Å": {"Li–Ce": 3.96}, "lowest_mixture_of_other_formulas": [{"formula": "Ce2Br5", "space_group": "P2_1/m", "share_of_atoms": 0.778, "formation_energy_eV_per_atom": -2.117, "structure_is_from": "the Materials Project"}, {"formula": "LiBr", "space_group": "Fm-3m", "share_of_atoms": 0.222, "formation_energy_eV_per_atom": -1.736, "structure_is_from": "the Materials Project"}], "energy_above_that_mixture_meV_per_atom": 65}, "structure": {"cell": {"a": 12.808, "b": 4.006, "c": 11.554, "beta": 110.7}, "sites": [["Li", "2a", 0, 0, 0], ["Ce", "4i", 0.3144, 0, 0.7024], ["Br", "4i", -0.0066, 0, 0.2367], ["Br", "4i", 0.207, 0, 0.1084], ["Br", "4i", 0.3532, 0, 0.4542]], "relaxed_in": "r²SCAN+rVV10", "before_relaxation": {"source": "a calculated one from the Alexandria database", "space_group": "C2/m", "cell": {"a": 14.577, "b": 3.939, "c": 12.073, "beta": 116.49}, "sites": [["Li", "2a", 0, 0, 0], ["Ce", "4i", 0.3154, 0, 0.7011], ["Br", "4i", 0.0088, 0, 0.2236], ["Br", "4i", 0.1996, 0, 0.1156], ["Br", "4i", 0.347, 0, 0.4639]]}}, "notes_on_the_results": {"notes": ["DFT reaches this structure both by itself and after a learned potential has taken the relaxation's first steps. No distortion of lower symmetry was looked for, except any that an order of spins or orbitals brings, so the crystal may be unstable against one.", "Through its 4 Br, Li shares edges with 4 Ce. Through its 7 Br, Ce shares faces with 2 Ce, and edges with 2 Li and 2 Ce.", "The strongest bonds, judged by their lengths, form layers, and the shortest contact between those is Br–Br at 3.53 Å.", "The magnetic order is undecided, since the lowest states are too close to rank with confidence.", "A distortion to a lower symmetry shifts atoms by up to 0.07 Å, which is averaged out in the structure that is given. Before that averaging, Ce has 7 Br at 3.01 to 3.08 Å.", "Whether the band gap is direct is left open, since the calculated cell, of 18 atoms, is nearly 2 copies of a smaller one, whose bands it folds together."]}, "run_times": {"relaxation_and_ground_state": ["The learned potential PET-MAD, first guess at the structure, which DFT may not use (9 atoms): 10 s on 4 vCPUs (AMD EPYC).", "r²SCAN+rVV10 single point, 2 runs (9 atoms, 36 k-points, spin-polarised): 3.5 to 5.1 min each on 4 vCPUs (Intel Xeon).", "r²SCAN+rVV10 single point, 17 runs (spin-polarised, light settings): from 49 s (9 atoms, 120 k-points) to 6.5 min (18 atoms, 60 k-points) on 16 vCPUs (Intel Xeon), summing to 52 min.", "r²SCAN+rVV10 relaxation, 5 runs (spin-polarised): from 1.8 min (9 atoms, 54 k-points, 2 steps) to 6.7 min (9 atoms, 384 k-points, 2 steps) on 16 vCPUs (Intel Xeon), summing to 23 min.", "r²SCAN+rVV10 single point (9 atoms, 120 k-points, light settings): 16 s on 4 vCPUs (Intel Xeon).", "r²SCAN+rVV10 single point, 8 runs (spin-polarised): from 24 s (18 atoms, 64 k-points, light settings) to 2.1 min (36 atoms, 36 k-points, light settings) on 16 vCPUs, summing to 7.2 min.", "r²SCAN+rVV10 relaxation, 4 runs (36 atoms, spin-polarised): from 1.9 min (45 k-points, 2 steps) to 5.1 min (45 k-points, 5 steps) on 16 vCPUs (Intel Xeon), summing to 13 min.", "r²SCAN+rVV10 single point with band energies, 2 runs (18 atoms, 80 k-points, spin-polarised): 75 s (bands at 146 k-points) and 80 s (bands at 46 k-points) on 16 vCPUs (Intel Xeon).", "Together these used 27 vCPU-hours."]}}